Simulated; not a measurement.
{"formula": "HfTa2Nb", "space_group": "Immm", "property": "electric field gradients and quadrupole couplings", "method": {"name": "r²SCAN", "program": "dft", "known_error": "In our tests on 74 crystals, 83 quadrupole couplings of various elements lay typically 10% from the measured ones, and within 25% four times in five, though small ones can be far off."}, "notes": ["The gradients are for atoms at rest. Vzz is the tensor's principal value of largest size. A coupling is the size of eQVzz/h, for the isotope's tabulated quadrupole moment Q (Stone, IAEA, INDC(NDS)-0833, 2021).", "Spin–orbit coupling is left out, which can move the gradients at and beside Hf and Ta. In our tests it moved some heavy elements' by next to nothing, and Bi's in Bi₂Se₃ by over half."], "caution": "Some of these results are doubtful; see the notes after them.", "values": {"sites": {"Hf": {"Vzz_1e21_V_per_m2": 5.15, "asymmetry": 0.77, "isotope": "177Hf", "quadrupole_coupling_size_MHz": 419, "highest_NQR_line_MHz": 84.2}, "Ta": {"Vzz_1e21_V_per_m2": 9.72, "asymmetry": 0.5, "isotope": "181Ta", "quadrupole_coupling_size_MHz": 745, "highest_NQR_line_MHz": 156}, "Nb": {"Vzz_1e21_V_per_m2": 2.59, "asymmetry": 0.57, "Vzz_axis": "along b", "isotope": "93Nb", "quadrupole_coupling_size_MHz": 20.1, "highest_NQR_line_MHz": 3.25}}}, "structure": {"cell": {"a": 3.354, "b": 4.805, "c": 9.402}, "sites": [["Hf", "2a", 0, 0, 0], ["Ta", "4j", 0.5, 0, 0.2633], ["Nb", "2c", 0.5, 0.5, 0]], "relaxed_in": "r²SCAN", "starting_structure": "a calculated one from the Alexandria database"}, "ground_state": {"method": "r²SCAN", "program": "dft", "energy_above_hull_meV_per_atom": 74, "magnetic_order": "none"}, "notes_on_the_results": {"notes": ["By Löwdin's projections, Nb's d orbitals hold 4.53 electrons, and dxy + dx²−y² − (dxz + dyz)/2 − dz² is +0.11, with z along the axis of Vzz. These counts move charge from anions to cations, so they compare only between sites with like neighbours, and to about 0.03 electron. A positive imbalance makes Vzz more positive, but uneven p orbitals, which aren't counted, often outweigh it.", "At Hf and Ta, a coarser mesh of k-points may change the gradient by up to a quarter, or by 0.04 × 10²¹ V/m² where it is small."]}, "run_times": {"this_property": ["r²SCAN single point with electric field gradients, 2 runs (4 atoms): 13 s (5,184 k-points) and 39 s (13,824 k-points) on 16 vCPUs (AMD EPYC).", "r²SCAN single point (4 atoms, 2,880 k-points): 42 s on 4 vCPUs (AMD EPYC).", "Together these used 17 vCPU-minutes."]}}